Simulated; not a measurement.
{"property": "migration barrier, by several methods", "host": "BN", "host_structure": "hexagonal", "defect": "interstitial Cu", "charge": 0, "unpaired_electrons": 1, "definition": "The highest point of the lowest path that was found on which the guest can travel without end in at least one direction, counted from the defect's lowest form (a form is a relaxed local minimum), at a fixed charge and spin. As for diffusion in equilibrium, the path needn't pass through that form, though a guest that starts there has to get out of it first. The guest may take a host atom's site while that atom stays beside it (within 3.3 Å for the lowest form, unless the path has a lower one, and about 4.7 Å on the way, or 0.3 Å more in the larger cell). It leaves out the energy to form the defect, and any trapping at others. That path is r²SCAN's, for travel within the (0 0 1) plane. A rough first look in r²SCAN tried the charges +2, +1 and 0, and set aside +2, for which it had no lowest form that held its carriers. This one was taken as the lowest of the rest over part of the gap. It needn't be the stable one at a given Fermi level.", "in_every_method": "The structures are r²SCAN's, in fixed supercells on the host's measured lattice (Wyckoff, Crystal Structures, volume 1, 1963), and the other methods' values are at those. A method shares the doubts of those that it builds on. There is no zero-point, thermal or spin–orbit term, and the two functionals have no added dispersion term. The number of unpaired electrons is held.", "check_against_measurements": "Only the two functionals were set against measurements of anything like this defect. The search can miss a lower form or path, which no later method would mend, and a measured barrier can include trapping or be along a harder direction.", "methods": [{"method": "r²SCAN", "program": "dft", "how": "Plane-wave PAW DFT, on the host's measured lattice (Wyckoff, Crystal Structures, volume 1, 1963), with the supercell fixed and all atoms free, but for one far atom in each layer, whose two coordinates along the layer were fixed to keep the layers in register. Forms were relaxed from many starts and joined by climbing-image elastic bands, in r²SCAN at 420 eV, in 128 sites with one mean-value k-point. The search then went on from its low forms and hops in 432 sites with the Γ point. In all it took 58 relaxations and 47 bands in r²SCAN. r²SCAN's barrier is from single points on the deciding structures, at 520 eV with one mean-value k-point. Those runs were made earlier, and aren't among the times below.", "known_error": "It missed 10 loosely measured barriers of interstitials, most in nitrides, by 0.43 eV on average (at worst 1.15 too low).", "barrier_eV": 0.2}, {"method": "HSE06", "program": "dft", "how": "r²SCAN's value, plus the change from r²SCAN to HSE06 in self-consistent single points, in 128 sites at 520 eV with one mean-value k-point.", "known_error": "With its own structures it did about as well as r²SCAN on those.", "barrier_eV": 0.2}, {"method": "RPA+ on r²SCAN's orbitals", "program": "dft", "how": "r²SCAN's value, plus the change from r²SCAN to exact exchange with random-phase correlation and a local short-range correction, evaluated once on r²SCAN's orbitals. That is for the whole cell of 128 sites at 500 eV, without the cores' correlation, at the one k-point (½, ½, 0).", "known_error": "It wasn't checked on this sort of defect, and was no nearer than r²SCAN to other guests' measured barriers. Another k-point moved its change by up to 0.24 eV in a test with a small gap, and by 0.03 or less in four others.", "doubts": ["Some of these results are doubtful; see the notes after them."], "barrier_eV": 0.21, "each_run_with_its_scf": ["23.0 minutes on 32 vCPUs, with 26 GiB", "21.8 minutes on 32 vCPUs, with 26 GiB"], "notes_on_the_results": {"doubts": ["The program warned of lost_moment, as given below."]}}, {"method": "RPA+ on HSE06's orbitals", "program": "dft", "how": "HSE06's value, plus the change from HSE06 to exact exchange with random-phase correlation and a local short-range correction, evaluated once on HSE06's orbitals. That is for the whole cell of 128 sites at 500 eV, without the cores' correlation, at the one k-point (½, ½, 0).", "known_error": "It wasn't checked on this sort of defect, and was no nearer than r²SCAN to other guests' measured barriers. Other k-points moved its change by up to 0.05 eV in five hops in Si and Ge.", "doubts": ["Some of these results are doubtful; see the notes after them."], "barrier_eV": 0.2, "each_run_with_its_scf": ["29.2 minutes on 32 vCPUs, with 31 GiB", "29.2 minutes on 32 vCPUs, with 32 GiB"], "notes_on_the_results": {"doubts": ["The program warned of lost_moment, as given below."]}}, {"method": "CCSD(T) embedded in RPA+", "program": "dft", "how": "The value in RPA+ on HSE06's orbitals, plus the change when coupled cluster with singles, doubles and perturbative triples replaces it for 35 electrons on and around 1 Cu, 2 N and 4 B, in the same cell and at the same k-point. It keeps about 8 to 11 virtual natural orbitals for each occupied one, with an MP2 correction for more. The rest of the crystal stays in RPA+.", "known_error": "It wasn't checked on this sort of defect, and was no nearer than r²SCAN to other guests' measured barriers. A larger region or more virtual orbitals moved it by up to 0.03 eV in five simple closed-shell hops.", "doubts": ["Some of these results are doubtful; see the notes after them."], "barrier_eV": 0.21, "each_run_with_its_scf_and_rpa": ["63.1 minutes on 32 vCPUs, with 36 GiB", "51.3 minutes on 32 vCPUs, with 36 GiB"], "notes_on_the_results": {"doubts": ["The program warned of lost_moment, as given below."]}}], "warnings_in_those_runs": {"lost_moment": "An atom or the cell lost its initial magnetic moment.", "correlation_precision": "With these settings, the correlated method runs partly below double precision."}, "structures": {"about": "r²SCAN's places in the smaller cell, in Å, of the atoms near the change, at the minimum and then at the saddle, where like atoms are paired by nearness. The saddle needn't lie beside the minimum, so the arrows needn't show a single hop, and an atom's periodic image may be nearer to the guest than the place that is shown. A star marks CCSD(T)'s region.", "unit_cell_ang": [[2.504, 0.0, 0.0], [-1.252, 2.169, 0.0], [0.0, 0.0, 6.661]], "supercell_ang": [[10.016, 0.0, 0.0], [-5.008, 8.674, 0.0], [0.0, 0.0, 13.322]], "atoms": ["Cu* 0.00 0.00 0.00 → 0.98 -0.25 0.14", "N* -0.01 0.00 -1.99 → -0.04 0.00 -1.94", "B* -0.01 0.00 2.02 → -0.01 0.01 2.03", "B* 1.26 0.73 -1.83 → 1.23 0.73 -1.76", "N* 1.27 0.74 2.16 → 1.26 0.75 2.23", "B* -0.01 -1.47 -1.84 → -0.02 -1.45 -1.80", "B* -1.28 0.73 -1.83 → -1.28 0.73 -1.78", "N 2.50 0.00 -1.75 → 2.50 0.00 -1.80", "B 2.50 0.01 2.04 → 2.51 0.01 2.10", "N -0.01 -1.47 2.16 → -0.01 -1.46 2.12", "N -1.29 0.74 2.17 → -1.27 0.73 2.01", "B 2.50 -1.45 -1.72 → 2.50 -1.45 -1.77", "N 1.25 -2.17 -1.76 → 1.24 -2.17 -1.78", "N 2.49 -1.44 1.98 → 2.50 -1.45 2.07", "B 1.24 -2.17 2.04 → 1.24 -2.18 2.07", "N 1.24 2.18 -1.75 → 1.24 2.18 -1.72", "N -1.27 -2.17 -1.75 → -1.27 -2.17 -1.69", "N -1.26 2.18 -1.75 → -1.27 2.17 -1.68", "N -2.52 0.00 -1.75 → -2.52 0.00 -1.67", "B 1.25 2.17 2.04 → 1.25 2.18 2.07", "B -1.26 -2.17 2.04 → -1.26 -2.17 1.99", "B -1.27 2.17 2.04 → -1.26 2.17 1.96", "B -2.52 0.01 2.05 → -2.51 0.00 1.94"]}, "run_times": ["r²SCAN single point, in the DFT code, 2 runs (129 atoms): 18 to 19 s each on 16 vCPUs (AMD EPYC).", "HSE06 single point, in the DFT code, 2 runs (129 atoms): 86 to 102 s each on 16 vCPUs (AMD EPYC).", "RPA+ single point on r²SCAN's orbitals, in the DFT code, 2 runs (129 atoms): 1,308 to 1,380 s each on 32 vCPUs (AMD EPYC).", "RPA+ single point on HSE06's orbitals, in the DFT code, 2 runs (129 atoms): 1,752 to 1,755 s each on 32 vCPUs (AMD EPYC).", "CCSD(T) within RPA+ single point on HSE06's orbitals, in the DFT code, 2 runs (129 atoms): 3,081 to 3,787 s each on 32 vCPUs (AMD EPYC)."]}